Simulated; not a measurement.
{"formula": "Sc2Co2In", "space_group": "Immm", "property": "magnetic ground state among collinear orders", "method": {"name": "r²SCAN", "program": "dft", "known_error": "On metals of V to Ni other than oxides and halides in our tests, it told rightly whether a magnet has a net moment or is an antiferromagnet in 82 of 96, made strong magnets' net moments 14% too large on average, and gave moments to 13 of 22 that have no magnetic order. Its competing phases and elements may have used any of our builds. Put on one zero, their energies agreed within 0.13 meV per atom in nine of ten, but about one magnetic run in fifty ended in another state."}, "notes": ["The moments are spins alone, and a site's is that within a sphere whose radius is about 0.4 of its atom's shortest bond.", "r²SCAN puts the magnetic metals Cr, Fe and Co too low in energy beside many of their compounds, so one that has been made can seem unstable, most of all where that element is among its competing phases.", "Plain r²SCAN's moments in the antiferromagnetic metals that we tested were about right where the measured ones are large, but 1 to 2 μB too high where those are about 2 μB or less. Plain r²SCAN also gives moments, small or large, to many metals that have no magnetic order."], "caution": "Some of these results are doubtful; see the notes after them.", "values": {"magnetic_order": "antiferromagnetic", "kind_of_order_is_decided_in_this_method": true, "net_moment_μB_per_formula_unit": 0.0, "site_moments_μB": {"Sc": [0.04, -0.04], "Co": [1.04, -1.04]}, "list_of_orders": [{"order": "the ground state's order (spins opposed in none of the Co–Co pairs at 3.12 Å, none at 4.29 Å and all at 4.33 Å)", "energy_meV_per_magnetic_atom": -9.0}, {"order": "spins opposed in none of the Co–Co pairs at 3.12 Å, none at 4.29 Å and half at 4.33 Å", "energy_meV_per_magnetic_atom": -8.0}, {"order": "parallel spins", "energy_meV_per_magnetic_atom": 0}, {"order": "spins opposed in all of the Co–Co pairs at 3.12 Å, all at 4.29 Å and half at 4.33 Å", "energy_meV_per_magnetic_atom": 1.5}]}, "structure": {"cell": {"a": 4.279, "b": 5.349, "c": 7.482}, "sites": [["Sc", "4i", 0, 0, 0.2929], ["Co", "4g", 0, 0.2934, 0], ["In", "2b", 0, 0.5, 0.5]], "relaxed_in": "r²SCAN", "starting_structure": "a calculated one from the Alexandria database"}, "ground_state": {"method": "r²SCAN", "program": "dft", "energy_above_hull_meV_per_atom": 106}, "notes_on_the_results": {"notes": ["By their coarse meshes of k-points, the list's energies can be several meV off.", "Another structure of this formula, one built by analogy with a form of Sc₂Ni₂In, in space group P4/mbm, lies 9 meV per atom below the crystal.", "Spins are parallel out to 4.28 Å, and opposed in all of the Co–Co pairs at 4.33 Å and in none at 4.82 Å. The spins form alternating (001) layers, 3.7 Å apart.", "This is the lowest state found from 12 collinear starts. The list's distances and energies, per Co, are from rougher runs with fewer k-points, on the structure relaxed from parallel spins. With the two compared states relaxed and with the full k-points, this state lies 10.4 meV per Co below parallel spins. The list leaves out further states, from +3.8 up."]}}